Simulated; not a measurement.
{"formula": "Sr2GaSbO6", "space_group": "I4/m", "property": "point defect", "of": {"defect": "Si on Ga's site"}, "method": {"name": "DD-RSH-CAM supercell at one k-point, with the atoms held where r²SCAN left them after a search in PBEsol, and corrected for its size", "program": "VASP 6.6.1, with our DFT code for the band gap and the permittivities, and pydefect 0.10.1 for the correction", "known_error": "Seventeen donors' levels were 0.19 eV from measured ones on average, but the six deeper than 0.1 eV were 0.4 off and the worst 1.7."}, "notes": ["Charges from +1 to −1 were calculated, in a supercell of 60 atoms whose images lie 9.6 Å apart. There, at one mean-value k-point, away from Γ, VASP relaxed eight defect structures with PBEsol, and then, with r²SCAN, the best at each charge that the defect held. A relaxation stops, often at its first step in the second functional, once it is predicted to gain under 4 meV more in the first or 8 meV in the second, and that gain is counted. One that runs out of steps may have up to 50 meV left. The size correction (after Kumagai and Oba) uses a static permittivity of 17.3 to 17.6 by axis.", "Only the nearest neighbours are listed, so longer bonds may be left out.", "The remaining notes are on the crystal's structure and ground state.", "The gap in r²SCAN is typically 20 to 30% too narrow, by our tests."], "caution": "Some of these results are doubtful; see the notes after them.", "structure": {"cell": {"a": 5.535, "c": 7.961}, "sites": [["Sr", "4d", 0, 0.5, 0.25], ["Ga", "2a", 0, 0, 0], ["Sb", "2b", 0, 0, 0.5], ["O", "4e", 0, 0, 0.2513], ["O", "8h", 0.2151, 0.2847, 0]], "relaxed_in": "r²SCAN", "starting_structure": "a calculated one from the Materials Project"}, "values": {"host_band_gap_eV": 4.62, "stable_charges": [1, 0], "transition_levels": [{"charges": "+1/0", "above_valence_band_eV": 4.61, "below_conduction_band_eV": 0.01, "kind": "shallow donor"}]}, "ground_state": {"method": "r²SCAN", "program": "our DFT code", "energy_above_hull_meV_per_atom": 0, "magnetic_order": "none"}, "notes_on_the_results": {"notes": ["VASP then ran DD-RSH-CAM on two of the defect's structures and on the perfect cell, with the atoms held. Those are the states that were stable in r²SCAN or might become so, and the hybrid hasn't tested any other charge. The valence-band top is the perfect cell's highest level, moved by r²SCAN's step from its k-point to the true top, and the gap of 4.6 eV is DD-RSH-CAM's by our DFT code. These values leave out spin–orbit coupling, which hardly changes the ground state's gap. DD-RSH-CAM's share of exact exchange falls from 100% at short range to 25% at long range, which is the inverse of the crystal's electronic permittivity, and is half way between at 0.3 Å.", "As the Fermi level rises through the gap, the defect's charge goes from +1 to 0. (+1/0) is shallow: no deeper state of its electron was found, and a hydrogen-like model with a calculated band mass of 0.3 free-electron masses binds it by roughly 0.013 eV. No negative state was found to be stable in the gap.", "Counting from the valence-band top, the study from r²SCAN's energies, in HSE06's gap of 3.2 eV, has (+1/0) shallow, about 0.013 eV from the conduction-band bottom by a hydrogen-like model.", "At a charge of +1, it has 6 O at 1.84 to 1.88 Å, where Ga had 6 O at 1.98 to 2.00 Å.", "At a charge of −1 the extra electrons spread widely from each of the search's usual starting structures that settled in PBEsol, whose conduction band lies too low. So three distorted starting structures were relaxed again at a k-point where that band lies 0.89 eV higher. None gave a settled structure with those electrons localised in the gap. A DX centre isn't ruled out.", "A shallow level's depth isn't the hybrid's own, since the model takes its mass and permittivity from the study in r²SCAN. In our tests on nine oxides of Zn, Cd or main-group metals, DD-RSH-CAM's gap was always wider than the measured one, by 0.7 eV on average. So this gap may be too wide, and levels may lie nearer one edge or both than is given."]}, "run_times": {"this_property": ["Our DFT code, r²SCAN DFPT permittivity and Born charges with their ground state (10 atoms, 5×5×5 k-mesh, further k-points of its own for the field's response): 16 s on 4 vCPUs (AMD EPYC 9R45).", "Our DFT code, RPA@r²SCAN dielectric matrix at one q-point with its ground state (10 atoms, 4 k-points, 1,095 empty bands, 150 eV screening cutoff): 8 s on 16 vCPUs (AMD EPYC).", "Our DFT code, DD-RSH-CAM single point (10 atoms, 4×4×4 k-mesh): 34 s on 16 vCPUs (Intel Xeon).", "Our DFT code, DD-RSH-CAM's screened stand-in single point with band energies (10 atoms, 4×4×4 k-mesh, bands at 2 k-points): 34 s on 16 vCPUs (AMD EPYC).", "Our DFT code, HSE06 single point with band energies (10 atoms, 4×4×4 k-mesh, bands at 2 k-points): 12 s on 16 vCPUs (AMD EPYC).", "Our DFT code, r²SCAN single point with band energies (10 atoms, 6×6×6 k-mesh, bands at 4 k-points): 12 s on 4 vCPUs (Intel Xeon Platinum 8259CL).", "Our DFT code, r²SCAN DFPT Γ-point phonons, permittivity and Born charges with their ground state (10 atoms, 5×5×5 k-mesh, further k-points of its own for the field's response): 45 s on 4 vCPUs (AMD EPYC 9R45).", "pydefect, finite-size charge corrections, 8 runs: 2 to 4 s each on 4 vCPUs, summing to 23 s.", "Its runs, timed or not, include those on the perfect crystal, and the semilocal search for the defect's structures."]}}